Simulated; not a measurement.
{"formula": "Rb2AcTa2O7", "space_group": "I4/mmm", "property": "optical response and colour of a metal", "method": {"name": "r²SCAN", "program": "dft", "known_error": "In our tests on 21 metals, its reflectance near 633 nm missed the measured one by 4 percentage points in the median, but by 19 to 28 in copper, TiN and AuAl₂, and in an earlier test by 38 in VN."}, "notes": ["The spectrum is that of independent particles, without local fields or spin–orbit coupling. The free electrons' damping isn't calculated, but taken as 0.1 eV. The transitions between bands are smeared by 0.1 eV, and their lifetimes, which would smooth peaks and dips, are left out.", "A reflectance is a flat surface's at normal incidence, and the colour is that of its mirror reflection in daylight. They and ε are means over polarisations. The film is free-standing and has that mean ε, and the sunlight is AM1.5G. The sphere is far smaller than the wavelength, and a value for a range is a mean over photon energy. The dip is the lowest clear local minimum from 390 to 750 nm, and its place is only rough.", "The lowest plasmon is taken as the first energy at which ε₁ rises through zero with an ε₂ under 2, or under 5 if that zero is sharp. The strongest peak of energy loss can lie far higher."], "structure": {"cell": {"a": 4.053, "c": 22.516}, "sites": [["Rb", "4e", 0, 0, 0.1922], ["Ac", "2a", 0, 0, 0], ["Ta", "4e", 0, 0, 0.4054], ["O", "2b", 0, 0, 0.5], ["O", "4e", 0, 0, 0.3234], ["O", "8g", 0, 0.5, 0.0822]], "relaxed_in": "r²SCAN", "starting_structure": "a calculated one from the Alexandria database"}, "values": {"unscreened_plasma_energy_of_free_electrons_eV": 2.53, "least_unscreened_plasma_energy_over_polarisations_eV": 0.05, "polarisation_of_plasmon_and_onset": "across c", "lowest_plasmon_eV": 1.66, "interband_onset_eV": 0.65, "width_of_clear_window_above_plasmon_eV": 3.63, "reflectance_percent": {"450 nm": 7, "550 nm": 6, "633 nm": 5, "650 nm": 5}, "permittivity_at_633_nm": {"ε1": 2.2, "ε2": 0.24}, "dip_in_reflectance": {"wavelength_nm": 630, "reflectance_percent": 5}, "interband_ε2": {"0.5 eV": 0.07, "0.75 eV": 1.6, "1 eV": 1.3, "1.25 eV": 0.59, "1.5 eV": 0.55, "2 eV": 0.13, "3 eV": 0.01, "5 eV": 0.34}, "colour_CIELAB": {"L*": 31, "a*": -6, "b*": -6, "C*": 8}, "sunlight_absorbed_by_an_opaque_piece_percent": 74, "daylight_through_a_10_nm_film_percent": 97, "width_of_hyperbolic_range_eV": 1.15, "absorption_of_a_small_sphere_in_water_um2_per_um3": {"400 to 700 nm": 2.3, "700 to 1350 nm": 21}, "mean_interband_ε2_from_800_to_2500_nm": 0.92}, "ground_state": {"method": "r²SCAN", "program": "dft", "energy_above_hull_meV_per_atom": 0, "magnetic_order": "none"}, "notes_on_the_results": {"notes": ["The free electrons' plasma energy is 2.53 eV (3.1 across c and 0.1 along c). The plasmon is given for light polarised across c, where the crystal conducts best. With the transitions between bands, the lowest plasmon lies at 1.66 eV, where that polarisation's ε₁ rises through zero and ε₂, with the free electrons' part, is 0.70. By axis, the lowest plasmons are: 1.66 eV across c and 7.57 eV (a zero at 6.91 eV is too damped) along c.", "Up to 8 eV, the mean ε₂ of the transitions between bands has local peaks of 2.0 at 0.8 eV, 0.70 at 2.6 eV and 5.9 at 6.4 eV. For light polarised across c, the ε₂ of the transitions between bands first reaches 1 at 0.65 eV. It stays under 1 from the plasmon up to 5.30 eV, which is a clear window of 3.63 eV.", "At 633 nm, by axis, ε is 1.1 + 0.33i across c and 4.4 + 0.05i along c. Depending on the polarisation, it reflects 1% across c and 13% along c, a contrast of 12 points.", "Between 0.5 and 5 eV, a small sphere of it in water absorbs with its most prominent peak at 1.20 eV, where its cross-section for each volume is 57 μm² per μm³ and ε is −3.3 + 1.5i for the polarisation that absorbs most. The sphere's plasmon needs ε₁ near −3.5 and a small ε₂.", "From 0.3 eV, the lowest energy that is looked at, to 1.45 eV the crystal is hyperbolic: ε₁ is negative for one polarisation and positive for another, and in both larger in size than ε₂. The loss matters least at 0.54 eV, where ε is −26 + 6.1i across c and 4.6 + 0.02i along c. Its upper end is set by the negative ε₁, and just beyond it ε is −0.99 + 1.0i across c.", "The remaining notes are on the crystal's structure and ground state.", "The ground state's Fermi level lies about 1.4 eV above a gap of about 3.1 eV, with 1 electron between them for every 12 atoms."]}, "run_times": {"this_property": ["r²SCAN single point with independent-particle optics (12 atoms, 324 k-points, 79 empty bands, k·p interpolation between the k-points): 24 min on 4 vCPUs (Intel Xeon)."]}}